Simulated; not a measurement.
{"formula": "La3Pt4Ge4", "space_group": "Immm", "property": "electric field gradients and quadrupole couplings", "method": {"name": "r²SCAN", "program": "our DFT code", "known_error": "In our tests on 74 crystals, 83 quadrupole couplings of various elements lay typically 10% from the measured ones, and within 25% four times in five, though small ones can be far off."}, "notes": ["The gradients are for atoms at rest. Vzz is the tensor's principal value of largest size. A coupling is the size of eQVzz/h, for the isotope's tabulated quadrupole moment Q (Stone, IAEA, INDC(NDS)-0833, 2021). A site's number counts its element's sites in the structure's order. The gradients are calculated with harder PAW data than usual, which can change the gradients at elements other than Pt by about a tenth.", "Spin–orbit coupling is left out, which can move the gradients at and beside Pt. In our tests it moved some heavy elements' by next to nothing, and Bi's in Bi₂Se₃ by over half.", "At La1, La2, Ge1 and Ge2, a coarser mesh of k-points may change the gradient by up to a quarter, or by 0.04 × 10²¹ V/m² where it is small."], "caution": "Some of these results are doubtful; see the notes after them.", "structure": {"cell": {"a": 4.301, "b": 4.371, "c": 25.036}, "sites": [["La", "2a", 0, 0, 0], ["La", "4j", 0.5, 0, 0.3525], ["Pt", "4i", 0, 0, 0.247], ["Pt", "4j", 0.5, 0, 0.0972], ["Ge", "4i", 0, 0, 0.4496], ["Ge", "4j", 0.5, 0, 0.1963]], "relaxed_in": "r²SCAN", "starting_structure": "a calculated one from the Open Quantum Materials Database"}, "values": {"sites": {"La1": {"Vzz_1e21_V_per_m2": 3.32, "asymmetry": 0.5, "isotope": "139La", "quadrupole_coupling_size_MHz": 16.5, "highest_NQR_line_MHz": 3.45}, "La2": {"Vzz_1e21_V_per_m2": -2.31, "asymmetry": 0.53, "isotope": "139La", "quadrupole_coupling_size_MHz": 11.5, "highest_NQR_line_MHz": 2.39}, "Ge1": {"Vzz_1e21_V_per_m2": 7.31, "asymmetry": 0.23, "isotope": "73Ge", "quadrupole_coupling_size_MHz": 34.6, "highest_NQR_line_MHz": 5.75}, "Ge2": {"Vzz_1e21_V_per_m2": 3.24, "asymmetry": 0.02, "isotope": "73Ge", "quadrupole_coupling_size_MHz": 15.4, "highest_NQR_line_MHz": 2.56}}}, "ground_state": {"method": "r²SCAN", "program": "our DFT code", "energy_above_hull_meV_per_atom": 28, "magnetic_order": "none"}, "notes_on_the_results": {"notes": ["At Pt1, a coarser mesh of k-points changes the gradient by 19%.", "By Löwdin's projections, Pt1's d orbitals hold 8.99 electrons, and dxy + dx²−y² − (dxz + dyz)/2 − dz² is +0.03, with z along the axis of Vzz; Pt2's d orbitals hold 9.00 electrons, and dxy + dx²−y² − (dxz + dyz)/2 − dz² is −0.12, with z along the axis of Vzz. These counts move charge from anions to cations, so they compare only between sites with like neighbours, and to about 0.03 electron. A positive imbalance makes Vzz more positive, but uneven p orbitals, which aren't counted, often outweigh it.", "The gradient at Pt1 and Pt2 is what is left of large parts that cancel. In our repeats of gradients over 0.3 × 10²¹ V/m² that passed our other checks, our DFT code's and VASP's sizes differed by over a quarter at 3 of 36 sites of Pd and 12 of 55 of Pt."]}, "run_times": {"this_property": ["Our DFT code, r²SCAN single point with electric field gradients (11 atoms, 880 k-points, 800 eV cutoff): 1.8 min on 16 vCPUs (AMD EPYC).", "Our DFT code, r²SCAN single point with electric field gradients (11 atoms, 400 k-points, 800 eV cutoff): 2.3 min on 4 vCPUs (AMD EPYC).", "Our DFT code, r²SCAN single point (11 atoms, 400 k-points): 43 s on 4 vCPUs (AMD EPYC).", "Together these used 40 vCPU-minutes."]}}